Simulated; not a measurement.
{"formula": "MgRuSn4", "space_group": "I4/mcm", "property": "relaxed structure and formation energy", "method": {"name": "r²SCAN", "program": "dft", "known_error": "On alloys and other crystals with few anions or none in our tests, it missed measured formation enthalpies by 0.05 eV per atom and volumes by 1.5% on average."}, "notes": ["A learned potential took the relaxation's first steps, and DFT finished it. No distortion of lower symmetry was looked for, except any that an order of spins or orbitals brings, so the crystal may be unstable against one.", "The values with spin–orbit coupling rest on a further run, with no atom moved. All the others leave it out.", "The hull is built from a list of measured and predicted phases of these elements, in the same method. Most of those were relaxed by a learned potential and then loosely by DFT, which in a few left the potential's cell as it was.", "In our tests the cohesive energies of 22 transition metals missed by 0.4 eV per atom on average, and a compound carries its elements' errors in proportion.", "The states at the Fermi level are averaged over about 0.1 eV.", "The formation energy is relative to hcp Mg, hcp Ru and grey Sn.", "Our list of phases has no other structure of this formula, so none was compared.", "r²SCAN puts grey tin, the reference for Sn, about 0.1 eV per atom too far below white tin, the metal (against the real difference in Mehl et al., arXiv:2010.07168). So a metal's formation energy can be about 0.1 eV too high for each Sn atom, as our fit to measured intermetallics also finds, with a wide scatter. That changes its energy above the hull only where elemental Sn is a competing phase."], "values": {"formation_energy_eV_per_atom": -0.175, "energy_above_hull_meV_per_atom": 0, "cohesive_energy_eV_per_atom": 3.68, "band_gap_eV": 0.0, "states_at_fermi_level_per_eV_per_atom": 0.22, "unenhanced_sommerfeld_coefficient_mJ_per_K2_per_mol_of_atoms": 0.52, "density_g_per_cm3": 7.68, "volume_Å3_per_atom": 21.64, "magnetic_order": "none", "formation_energy_with_spin_orbit_eV_per_atom": -0.172, "band_gap_with_spin_orbit_eV": 0.0, "states_at_fermi_level_with_spin_orbit_per_eV_per_atom": 0.22, "dimensions_of_bonding": 3, "is_polar": false, "nearest_neighbours_Å": {"Mg–Ru": 2.83, "Ru–Sn": 2.85}, "neighbours": {"Mg": "2 Ru at 2.83 Å and 8 Sn at 3.01 Å", "Ru": "2 Mg at 2.83 Å and 8 Sn at 2.85 Å", "Sn": "2 Ru at 2.85 Å, 5 Sn at 2.96 to 3.26 Å and 2 Mg at 3.01 Å"}, "lowest_mixture_of_other_formulas": [{"formula": "Ru3Sn7", "space_group": "Im-3m", "share_of_atoms": 0.556, "formation_energy_eV_per_atom": -0.166, "structure_is_from": "the Materials Project"}, {"formula": "Mg2Sn", "space_group": "Fm-3m", "share_of_atoms": 0.25, "formation_energy_eV_per_atom": -0.26, "structure_is_from": "the Materials Project"}, {"formula": "Sn", "share_of_atoms": 0.194}], "energy_above_that_mixture_meV_per_atom": -18}, "measured": ["Measured at an unlisted temperature: a = 6.747 Å and c = 11.181 Å (Schlüter et al., Zeitschrift für anorganische und allgemeine Chemie 628, 2641, 2002; COD 1534610). The relaxed volume is 2.0% larger. In the measured cell, the relaxed fractional coordinates put every atom within 0.01 Å of its measured place.", "Measured: volume 21.21 Å³/atom (diffraction)."], "structure": {"cell": {"a": 6.779, "c": 11.3}, "sites": [["Mg", "4c", 0, 0, 0], ["Ru", "4a", 0, 0, 0.25], ["Sn", "16l", 0.1546, 0.6546, 0.1398]], "relaxed_in": "r²SCAN", "before_relaxation": {"source": "a measured one from the Crystallography Open Database", "space_group": "I4/mcm", "cell": {"a": 6.747, "c": 11.181}, "sites": [["Mg", "4c", 0, 0, 0], ["Ru", "4a", 0, 0, 0.25], ["Sn", "16l", 0.1549, 0.6549, 0.1396]]}}, "notes_on_the_results": {"notes": ["The relaxed crystal is itself among the listed phases, one from the Materials Project, and the Materials Project or the COD lists a sample in its space group.", "No moments survive from a start with parallel spins.", "It has no gap, as the valence and conduction bands overlap, by at least 0.59 eV.", "With spin–orbit coupling it has no gap, as the valence and conduction bands overlap by at least 0.57 eV. Without it there is none, as they overlap by at least 0.59 eV. The two overlaps come from different k-points, so a change in them needn't all be the coupling's."]}, "run_times": {"relaxation_and_ground_state": ["r²SCAN single point, 4 runs (12 atoms): from 5 s (128 k-points, light settings) to 15 s (32 k-points, spin-polarised) on 4 vCPUs (AMD EPYC), summing to 46 s.", "r²SCAN relaxation (12 atoms, 144 k-points, 5 steps): 15 s on 16 vCPUs (AMD EPYC).", "r²SCAN single point with band energies, 2 runs (12 atoms, 200 k-points): 8 s (bands at 90 k-points) and 17 s (bands at 310 k-points) on 16 vCPUs (AMD EPYC).", "r²SCAN single point with band energies, 2 runs (12 atoms, 200 k-points): 13 s (bands at 11 k-points) and 16 s (bands at 24 k-points) on 4 vCPUs (AMD EPYC).", "r²SCAN single point with density of states (12 atoms, 75 k-points, 600-point k-mesh for the density of states): 15 s on 4 vCPUs (AMD EPYC).", "r²SCAN+SOC single point with density of states (12 atoms, 75 k-points, 600-point k-mesh for the density of states): 1.7 min on 16 vCPUs (Intel Xeon).", "r²SCAN+SOC single point with band energies (12 atoms, 75 k-points, bands at 11 k-points): 22 s on 16 vCPUs (AMD EPYC).", "Together these used 49 vCPU-minutes."]}}